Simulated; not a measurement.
{"formula": "AgGaS2", "space_group": "Pna2_1", "property": "point defect", "of": {"defect": "N on S's site", "site": ["S", "4a", 0.0589, 0.6083, 0.6545]}, "method": {"name": "r²SCAN supercell at one k-point, searched from several starting structures in PBEsol, corrected for its size, and set against HSE06's band edges", "program": "VASP 6.6.1, with our DFT code for the band edges and the permittivity, and pydefect 0.10.1 for the correction", "known_error": "Twenty-four acceptors' levels were 0.26 eV from measured ones on average, and mostly too deep; formation energies were 0.5 eV off for Schottky and Frenkel pairs, nearly all in halides, and a like calculation of neutral oxygen vacancies was 0.8 eV off."}, "notes": ["N₂ is taken as no richer than at 1000 K and 1 bar, and all else is at 0 K.", "The remaining notes are on the crystal's structure and ground state.", "r²SCAN puts Cu's and Ag's filled d levels too high, so such a compound's gap is typically 0.6 to 1.1 eV too narrow, and can close."], "caution": "Some of these results are doubtful; see the notes after them.", "structure": {"cell": {"a": 6.631, "b": 8.043, "c": 6.478}, "sites": [["Ag", "4a", 0.0856, 0.1263, 0], ["Ga", "4a", 0.0689, 0.6261, 0.008], ["S", "4a", 0.0589, 0.6083, 0.6545], ["S", "4a", 0.1001, 0.1404, 0.6097]], "relaxed_in": "r²SCAN", "starting_structure": "a guess, made by putting other elements into another crystal's structure, and relaxing or resizing it with learned potentials"}, "values": {"host_band_gap_eV": 2.38, "stable_charges": [0, -1], "transition_levels": [{"charges": "0/-1", "above_valence_band_eV": 0.8, "below_conduction_band_eV": 1.58}], "formation_energy_with_fermi_level_at_valence_band_top_eV": {"+2": 3.1, "+1": 3.36, "0": 2.79, "-1": 3.59}, "formation_energy_with_fermi_level_in_mid_gap_eV": 2.4, "growth_for_these_energies": {"favours_the_defect": "most", "chemical_potentials_from_elements_at_0_K_eV": {"N": -1.03, "S": -0.97}, "in_equilibrium_with": ["elemental Ag", "N₂ gas at 1000 K and 1 bar", "solid GaS from the Materials Project"]}, "unpaired_electrons": {"0": 1, "-1": 0}}, "ground_state": {"method": "r²SCAN", "program": "our DFT code", "energy_above_hull_meV_per_atom": 0, "magnetic_order": "none"}, "notes_on_the_results": {"notes": ["Charges from +3 to −1 were calculated, in a supercell of 64 atoms whose images lie 12.3 Å apart. There, at one mean-value k-point, away from Γ, VASP relaxed 18 defect structures with PBEsol, and then, with r²SCAN, the best at each charge that the defect held. A relaxation stops, often at its first step in the second functional, once it is predicted to gain under 4 meV more in the first or 8 meV in the second, and that gain is counted. One that runs out of steps may have up to 50 meV left. The size correction (after Kumagai and Oba) uses a static permittivity of 8.7 to 9.1 by axis. Of two sites it is on the one that is lowest at a charge of −1, by 0.06 eV in PBEsol. Its other charges were started only there, and on another site its levels may differ.", "Aligned by the mean electrostatic potential, HSE06's valence-band top lies 0.48 eV below r²SCAN's, and its conduction-band bottom 0.22 eV above r²SCAN's, whose gap is 1.69 eV with the supercell's settings. Unless it is said below, a deep level stays put while those edges move, so its depth changes by that edge's shift.", "No positive state was found to be stable in the gap (though the crossing (+2/0) lies only 0.16 eV inside the valence band).", "At a charge of −1, it has 2 Ga at 1.86 Å and 2 Ag at 2.25 Å, where S had 2 Ga at 2.28 Å and 2 Ag at 2.56 Å. At a charge of 0, with one unpaired electron and 39% of the atoms' spin on one N, it has 2 Ga at 1.91 Å and 2 Ag at 2.23 Å, where S had 2 Ga at 2.28 Å and 2 Ag at 2.56 Å, and lies 0.3 Å off the site.", "At a charge of +1 it or the atoms near it can rearrange, but the best such structure that was found misses being stable by 0.57 eV where it comes nearest: it has 1 S at 1.84 Å, 2 Ga at 1.95 Å and 1 Ag at 2.33 Å, where S had 2 Ga at 2.28 Å and 2 Ag at 2.56 Å (of which 1 Ag is now 3.66 Å away), and lies 0.7 Å off the site, and one S atom has moved 1.3 Å towards the defect's site.", "The following capture's numbers are only for information, and aren't settled, since its level may in truth be shallow. At a charge of 0 the defect can capture an electron from the conduction-band bottom, which frees 1.58 eV. The atoms then move, by 2.1 amu^½ Å in mass-weighted distance, and give 0.20 eV to phonons, so the emission peaks at 1.39 eV. Of that relaxation, 0.08 eV is the correction for the cell's size, mostly for the ions' polarisation beyond it. The motion and its forces are only those within the cell. By the forces that set off that motion, the phonons' mean energy is 40 meV, and so the Huang–Rhys factor is 4.9. That makes the band 0.21 eV wide at half its height in the cold, and 0.26 eV at 300 K. The two states' parabolas cross 2.4 eV up, which is the classical barrier to capture without light. Any error in HSE06's gap passes into these energies.", "At a charge of 0 at least one starting structure didn't settle, or rearranged the whole cell, and is left out.", "These numbers aren't settled, and are only for information. With the Fermi level at the valence-band top, the formation energy came out at 3.45 eV at a charge of +3.", "The depth of the level (0/−1) is nearly all the valence-band top's move to HSE06's and the size correction, so it may in truth be shallow. Only the nearest neighbours are listed, so longer bonds may be left out.", "Another form of this crystal is 3 meV per atom lower, so this one may be unstable to a distortion that this supercell can't hold."]}, "run_times": {"this_property": ["Our DFT code, r²SCAN single point (16 atoms, 36 k-points): 17 s on 4 vCPUs (AMD EPYC).", "Our DFT code, HSE06 single point with band energies (16 atoms, 36 k-points, bands at 1 k-point): 1.8 min on 16 vCPUs (AMD EPYC).", "Our DFT code, r²SCAN single point with band energies (16 atoms, 64 k-points, bands at 4 k-points): 21 s on 4 vCPUs (AMD EPYC).", "Our DFT code, r²SCAN DFPT Γ-point phonons, permittivity and Born charges with their ground state (16 atoms, 48 k-points, further k-points of its own for the field's response): 1.9 min on 16 vCPUs (AMD EPYC).", "pydefect, finite-size charge corrections, 27 runs: 2 to 3 s each on 4 vCPUs (Intel Xeon), summing to 55 s.", "Its runs, timed or not, include those on the perfect crystal, and any on an element, but not those behind its hull of competing phases."]}}